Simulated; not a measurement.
{"formula": "W2Mn3Si", "space_group": "R-3m", "property": "relaxed structure and formation energy", "method": {"name": "r²SCAN", "program": "dft", "known_error": "On magnetic metals in our tests, it missed measured formation enthalpies by 0.08 eV per atom and volumes by 2% on average. Its competing phases and elements may have used one too. Put on one zero, their energies agreed within 0.13 meV per atom in nine of ten, but about one magnetic run in fifty ended in another state."}, "notes": ["A learned potential took the relaxation's first steps, and DFT finished it. No distortion of lower symmetry was looked for, except any that an order of spins or orbitals brings, so the crystal may be unstable against one.", "The values with spin–orbit coupling rest on a further run, with no atom moved and the spins started along c. All the others leave it out.", "The hull is built from a list of measured and predicted phases of these elements, in the same method. Most of those were relaxed by a learned potential and then loosely by DFT, which in a few left the potential's cell as it was.", "In our tests the cohesive energies of 22 transition metals missed by 0.4 eV per atom on average, and a compound carries its elements' errors in proportion.", "The states at the Fermi level are averaged over about 0.1 eV.", "The formation energy is relative to bcc W, antiferromagnetic δ-Mn (lower in r²SCAN than its usual form) and diamond Si.", "r²SCAN can give a metal moments that are too large, or that the real one lacks, and can choose the wrong order."], "values": {"formation_energy_eV_per_atom": -0.139, "energy_above_hull_meV_per_atom": 50, "cohesive_energy_eV_per_atom": 5.19, "band_gap_eV": 0.0, "states_at_fermi_level_per_eV_per_atom": 0.56, "unenhanced_sommerfeld_coefficient_mJ_per_K2_per_mol_of_atoms": 1.33, "density_g_per_cm3": 12.21, "volume_Å3_per_atom": 12.71, "magnetic_order": "antiferromagnetic", "kind_of_order_is_decided_in_this_method": true, "net_moment_μB_per_formula_unit": 0.0, "formation_energy_with_spin_orbit_eV_per_atom": -0.131, "band_gap_with_spin_orbit_eV": 0.0, "states_at_fermi_level_with_spin_orbit_per_eV_per_atom": 0.51, "dimensions_of_bonding": 3, "is_polar": false, "nearest_neighbours_Å": {"Mn–Si": 2.38, "W–Mn": 2.79}, "neighbours": {"W": "9 Mn at 2.79 Å, 3 Si at 2.79 Å and 4 W (3 at 2.91 and 1 at 2.92 Å)", "Mn": "2 Si at 2.38 Å, 4 Mn at 2.38 Å and 6 W at 2.79 Å [icosahedron]", "Si": "6 Mn at 2.38 Å and 6 W at 2.79 Å [icosahedron]"}, "lowest_mixture_of_other_formulas": [{"formula": "Mn3Si", "space_group": "I4/mmm", "share_of_atoms": 0.667, "formation_energy_eV_per_atom": -0.283, "structure_is_from": "our own calculations"}, {"formula": "W", "share_of_atoms": 0.333}], "energy_above_that_mixture_meV_per_atom": 50}, "structure": {"cell": {"a": 4.761, "c": 11.652}, "sites": [["W", "6c", 0, 0, 0.3748], ["Mn", "9d", 0.5, 0, 0.5], ["Si", "3a", 0, 0, 0]], "relaxed_in": "r²SCAN", "before_relaxation": {"source": "a calculated one from the Alexandria database", "space_group": "R-3m", "cell": {"a": 4.771, "c": 11.659}, "sites": [["W", "6c", 0, 0, 0.3761], ["Mn", "9d", 0.5, 0, 0.5], ["Si", "3a", 0, 0, 0]]}}, "notes_on_the_results": {"notes": ["Another structure of this formula, one from the Materials Project in space group P6_3/mmc, lies 2 meV per atom below the crystal, which counts as a tie, and has nearly the same volume."]}, "run_times": {"relaxation_and_ground_state": ["The learned potential PET-OMat, first guess at the structure, which DFT may not use (6 atoms): 8 s on 4 vCPUs (Intel Xeon).", "r²SCAN single point, 10 runs: from 7 s (6 atoms, 5×5×5 k-mesh, spin-polarised) to 23 s (6 atoms, 11×11×11 k-mesh, spin-polarised) on 4 vCPUs (AMD EPYC), summing to 2.2 min.", "r²SCAN single point, 10 runs (spin-polarised): from 8 s (6 atoms, 9×9×9 k-mesh, light settings) to 17 s (12 atoms, 392 k-points, light settings) on 16 vCPUs (AMD EPYC), summing to 2.0 min.", "r²SCAN relaxation, 5 runs (spin-polarised): from 11 s (6 atoms, 8×8×8 k-mesh, 5 steps) to 30 s (12 atoms, 240 k-points, 6 steps) on 16 vCPUs (AMD EPYC), summing to 95 s.", "r²SCAN single point with band energies (12 atoms, 784 k-points, bands at 154 k-points, spin-polarised): 18 s on 16 vCPUs (AMD EPYC).", "r²SCAN single point with density of states (12 atoms, 108 k-points, 864-point k-mesh for the density of states, spin-polarised): 10 s on 16 vCPUs (AMD EPYC).", "r²SCAN+SOC single point with density of states (12 atoms, 108 k-points, 864-point k-mesh for the density of states): 86 s on 16 vCPUs (AMD EPYC).", "Together these used 98 vCPU-minutes."]}}